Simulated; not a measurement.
{"formula": "RbKIn2I4", "space_group": "P2/m", "property": "effective masses", "method": {"name": "r²SCAN+rVV10 without spin–orbit coupling or phonons, as the bare bands' conductivity masses, averaged over each edge's carriers at 300 K", "program": "The DFT code and BoltzTraP2 26.3.1", "known_error": "We have no test on bands as narrow as its holes', whose masses depend strongly on the functional, and whose real carriers often hop as small polarons, while in our tests the electrons' masses of 12 semiconductors were 8% off HSE06's."}, "notes": ["A carrier's mass is the harmonic mean over directions.", "The distance to the next band is the least at one k-point, among the states within 0.1 eV of the edge.", "Spin–orbit coupling on its heavy atoms can change the masses markedly.", "Coordinates of k are in the reciprocal axes of the conventional cell.", "The remaining notes are on the crystal's structure and ground state.", "The gap of a halide in r²SCAN+rVV10 is typically 25 to 35% too narrow, by our tests."], "values": {"electron_mass_mₑ": 0.46, "electron_masses_by_direction_mₑ": {"along c": 0.35, "along b": 0.35, "normal to the bc plane": 1.2}, "electron_density_of_states_mass_mₑ": 0.49, "effective_density_of_conduction_states_at_300_K_per_cm3": 8.7e+18, "conduction_bottom_at": "zone-boundary point k = (0.5, 0, 0)", "distance_to_the_next_conduction_band_eV": 0.56, "hole_mass_mₑ": 3.0, "hole_masses_by_direction_mₑ": {"at 2° from a": 2.6, "along b": 2.8, "at 2° from the normal to the ab plane": 4.1}, "hole_density_of_states_mass_mₑ": 6.2, "effective_density_of_valence_states_at_300_K_per_cm3": 3.9e+20, "valence_top_at": "zone-boundary point k = (0.5, 0, 0)", "distance_to_the_next_valence_band_eV": 0.14}, "structure": {"cell": {"a": 8.653, "b": 4.973, "c": 8.625, "beta": 109.35}, "sites": [["Rb", "1a", 0, 0, 0], ["K", "1f", 0, 0.5, 0.5], ["In", "1e", 0.5, 0.5, 0], ["In", "1g", 0.5, 0, 0.5], ["I", "2m", 0.255, 0, 0.7464], ["I", "2n", 0.259, 0.5, 0.2584]], "relaxed_in": "r²SCAN+rVV10", "starting_structure": "a calculated one from the Alexandria database"}, "ground_state": {"method": "r²SCAN+rVV10", "program": "dft", "energy_above_hull_meV_per_atom": 47, "magnetic_order": "none"}, "run_times": {"this_property": ["r²SCAN+rVV10 single point with band energies, 6 runs (8 atoms, 32 k-points): from 8 s (bands at 46 k-points) to 21 s (bands at 320 k-points) on 16 vCPUs (Intel Xeon), summing to 1.7 min.", "BoltzTraP2, band interpolation and Boltzmann transport (8 atoms, 4 bands, 703 irreducible k-points): 25 s on 4 vCPUs (AMD EPYC).", "Together these used 29 vCPU-minutes."]}}